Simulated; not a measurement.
{"formula": "Ca2Ni", "space_group": "Cmcm", "property": "Bader charges", "method": {"name": "r²SCAN, with Bader's analysis of the density", "program": "our DFT code", "known_error": "In our tests on over 100 crystals, our DFT code's and VASP's mean charges of an element differed by 0.01 e in the median, and by about 0.3 e at most, in perchlorates, where our DFT code's match a calculation with all the electrons."}, "notes": ["Sites are numbered by element in the order of the structure's list, and are given only where an element's atoms differ by 0.05 e or more.", "A Bader charge is not an oxidation state: in a salt it's usually smaller, and in an alloy it also counts how the atoms share the space.", "Our own script averages the atoms' charges, and gives any maximum of the density on a bond between two like atoms of a non-metal or metalloid to those atoms.", "Electrons between the atoms, as in an electride, count as an atom's unless the density has a maximum there."], "caution": "The crystal's structure or ground state is in some doubt; see the notes after the results.", "values": {"mean_charges_e": {"Ca": 0.71, "Ni": -1.42}, "charges_of_unlike_sites_e": {"Ca1": 1.21, "Ca2": 0.2}, "mean_basin_volumes_Å3": {"Ca": 27.7, "Ni": 29.6}}, "structure": {"cell": {"a": 4.228, "b": 19.945, "c": 4.032}, "sites": [["Ca", "4c", 0, 0.0708, 0.25], ["Ca", "4c", 0, 0.3144, 0.25], ["Ni", "4c", 0, 0.4725, 0.25]], "relaxed_in": "r²SCAN", "starting_structure": "a calculated one from the Alexandria database"}, "ground_state": {"method": "r²SCAN", "program": "our DFT code", "energy_above_hull_meV_per_atom": 39, "magnetic_order": "antiferromagnetic", "kind_of_order_is_decided_in_this_method": false}, "notes_on_the_results": {"notes": ["The remaining notes are on the crystal's structure and ground state.", "Another structure of this formula, one from OQMD in space group Pnma, lies 31 meV per atom below the crystal.", "The magnetic order is undecided, since the lowest states are too close to rank with confidence. Only some starts reach its moments, and DFT often gives such a metal moments that the real one lacks, so this one's may not be real."]}, "run_times": {"this_property": ["Our DFT code, r²SCAN single point with Bader charges (12 atoms, 280 k-points, spin-polarised): 2.3 min on 16 vCPUs (Intel Xeon)."]}}